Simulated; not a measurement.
{"formula": "MnTeS", "space_group": "P2/m", "property": "one free layer's structure and bands, and the energy to peel it off the crystal", "method": {"name": "r²SCAN+rVV10", "program": "dft", "known_error": "Layers with moments or a Hubbard U are all but untested against measurement, and in our tests of r²SCAN+rVV10 on others its exfoliation energies lay within the wide scatter of measurements for three crystals and 35% under the one measurement for a fourth, and of gapless layers only graphene has been compared, whose work function it put 0.3 eV too low."}, "notes": ["The layer's values leave out spin–orbit coupling.", "The free layer keeps the order of spins that it has within the crystal, and no other was tried.", "r²SCAN can give a metal moments that the real one lacks, so the layer's may be false, and so may the bands that it has with them.", "The shortest contact between the crystal's layers is Te–Te.", "The layer was relaxed with about 14 Å of vacuum between its images, keeping its symmetry, and wasn't tested for distortions or unstable vibrations. Its cell is converged to about 0.3% by its stress, with any steps made between relaxations in fixed cells.", "The space group and the ground state are the bulk crystal's, as are the sizes of the errors in the later notes, though their warnings about the method hold for the layer too.", "The remaining notes are on the crystal's structure and ground state.", "Without a U, r²SCAN+rVV10 can turn an insulating sulfide or selenide with moments into a metal, as r²SCAN did GaV₄S₈ in our tests, though most such metals had no gap in HSE06 either.", "r²SCAN+rVV10 can give a metal moments that are too large, or that the real one lacks, and can choose the wrong order.", "r²SCAN's large moments on Mn made several metals' volumes over 5% too large in our tests."], "values": {"exfoliation_energy_meV_per_Å2": 25.1, "exfoliation_energy_meV_per_atom": 91, "layer_band_gap_eV": 0.0, "layer_states_at_fermi_level_per_eV_per_atom": 0.32, "layer_work_function_eV": 4.97, "layer_magnetic_order": "ferromagnetic", "layer_net_moment_μB_per_formula_unit": 3.13, "layer_thickness_between_outermost_nuclei_Å": 3.57, "layer_strain_when_freed_percent": {"least": -1.9, "greatest": -0.6}, "layer_spacing_in_the_crystal_Å": 6.05, "shortest_contact_between_layers_Å": 3.4}, "structure": {"free_layer": {"layer_group_in_its_standard_setting": "p2/m11", "cell": {"a": 3.415, "b": 6.238, "gamma": 90.0}, "columns": ["element", "x", "y", "height_Å", "moment_within_its_sphere_μB"], "atoms": [["Mn", 0.0, 0.0, 0.0, 3.19], ["Mn", 0.5, 0.5, 0.0, 3.29], ["Te", 0.0, 0.6736, -1.787, -0.15], ["Te", 0.0, 0.3264, 1.787, -0.15], ["S", 0.5, 0.1754, -1.186, -0.1], ["S", 0.5, 0.8246, 1.186, -0.1]], "relaxed_in": "r²SCAN+rVV10"}, "bulk_crystal": {"cell": {"a": 6.058, "b": 3.436, "c": 6.359, "beta": 92.54}, "sites": [["Mn", "1a", 0, 0, 0], ["Mn", "1f", 0, 0.5, 0.5], ["Te", "2m", 0.2994, 0, 0.6789], ["S", "2n", 0.1898, 0.5, 0.1835]], "relaxed_in": "r²SCAN+rVV10", "starting_structure": "a calculated one from the Alexandria database"}}, "ground_state": {"method": "r²SCAN+rVV10", "program": "dft", "energy_above_hull_meV_per_atom": 139, "magnetic_order": "ferromagnetic"}, "notes_on_the_results": {"notes": ["The remaining notes are on the crystal's structure and ground state.", "The crystal's relaxation began in space group C2/m with 6 atoms in the primitive cell, and didn't keep that symmetry.", "Another structure of this formula, one built by analogy with a form of ReTeS, in space group F-43m, lies 24 meV per atom below the crystal."]}, "run_times": {"this_property": ["r²SCAN+rVV10 single point, 11 runs (spin-polarised): from 10 s (6 atoms, 144 k-points, cell with vacuum) to 67 s (12 atoms, 704 k-points) on 16 vCPUs (AMD EPYC), summing to 9.2 min.", "r²SCAN+rVV10 relaxation in a fixed cell, 4 runs (12 atoms, 64 k-points, spin-polarised, cell with vacuum): from 15 s (5 steps) to 31 s (4 steps) on 16 vCPUs (AMD EPYC), summing to 81 s.", "r²SCAN+rVV10 single point with band energies (6 atoms, 144 k-points, bands at 190 k-points, spin-polarised, cell with vacuum): 16 s on 16 vCPUs (AMD EPYC).", "Together these used 2.9 vCPU-hours."]}}